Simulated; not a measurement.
{"formula": "Ba5Sr6Ca", "space_group": "Immm", "property": "orbital make-up of the electronic states", "method": {"name": "r²SCAN, with Löwdin's projections of the states", "program": "our DFT code", "known_error": "In our tests on 61 crystals, our DFT code and VASP agreed within 0.05 eV on a centre and 1 point on a share nine times in ten, but another choice of orbitals often changes a share by 10 to 60% of itself, and typically moves a centre by 0.1 eV, or by 0.3 for an early metal's d and 0.7 for a metal's p."}, "notes": ["Our DFT code projects the states on free atoms' orbitals, made orthogonal by Löwdin's method, and our own script averages over energy, so counts and shares are approximate."], "caution": "Some of these results are doubtful; see the notes after them.", "structure": {"cell": {"a": 4.916, "b": 13.941, "c": 20.859}, "sites": [["Ba", "2a", 0, 0, 0], ["Ba", "4i", 0, 0, 0.3426], ["Ba", "4j", 0.5, 0, 0.1706], ["Sr", "4h", 0, 0.2368, 0.5], ["Sr", "8l", 0, 0.2519, 0.1663], ["Ca", "2d", 0.5, 0, 0.5]], "relaxed_in": "r²SCAN", "starting_structure": "a calculated one from the Alexandria database"}, "values": {"filled_shells": null, "shares_at_the_fermi_level_percent": null}, "ground_state": {"method": "r²SCAN", "program": "our DFT code", "energy_above_hull_meV_per_atom": 9, "magnetic_order": "ferromagnetic", "kind_of_order_is_decided_in_this_method": false}, "notes_on_the_results": {"notes": ["A run for this analysis departs from the ground state's: a moment differs by 0.51 μB. So one of the two isn't converged, or they are in different states. For that reason its figures, which follow, don't count as the crystal's values. Filled states per atom, of the shells that this analysis covers, with their centre, and in brackets their mean energies around the 10% and the 90% mark: Ba 5p, 6.0 electrons at −14.66 eV (−14.83 to −14.54). Energies are from the Fermi level, and states are counted down to −17 eV. A shell may have gaps between its marks, and a little weight in a distant band can pull either one far out.", "A run for this analysis departs from the ground state's: a moment differs by 0.51 μB. So one of the two isn't converged, or they are in different states. For that reason its figures, which follow, don't count as the crystal's values. States at the Fermi level, per eV and per atom of each element: Ba 5d 0.709, Sr 4d 0.554 and Ca 3d 0.460. So the states there are 42% Ba 5d, 39% Sr 4d, 5% Ca 3d and 13% in other orbitals. The d shells of Ba, Sr and Ca are wide enough to take in part of their neighbours' states, so their shares can be too high. All the states, of both spins, per eV and atom: 0.706 at the Fermi level. Below it they average 1.252 over 0.3 eV and 0.954 over 1.5 eV, and above it 1.483 and 1.900. Averaged over about 0.1 eV, the curve that gives those means has 1.210 at its own Fermi level, so the figures at the Fermi level depend much on how the states are smeared and sampled. Within 1.5 eV of the Fermi level, and averaged over about 0.1 eV, that density is highest (2.33) at +0.50 eV. It is lowest (0.57) at −1.35 eV.", "The remaining notes are on the crystal's structure and ground state.", "The crystal's relaxation moved far from the starting structure.", "The magnetic order is undecided, since no order with opposed spins was tried. DFT often gives a metal weak moments that the real one lacks, so this one's may not be real."]}, "run_times": {"this_property": ["Our DFT code, r²SCAN single point with density of states, 8 runs (12 atoms, 14×14×14 k-mesh for the density of states, spin-polarised): from 17 min (8×8×8 k-mesh) to 2.4 h (12×12×12 k-mesh) on 16 vCPUs (AMD EPYC), summing to 10 h.", "Of these, the runs added for the analysis of the shells (methods run: r²SCAN) used 80 vCPU-hours.", "Of these, the runs added for the analysis of the Fermi level (methods run: r²SCAN) used 85 vCPU-hours.", "A calculation may also rest on runs that weren't added for it."]}}